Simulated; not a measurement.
{"formula": "C6H14O5", "space_group": "P2_1", "property": "refractive index and optical absorption", "method": {"name": "r²SCAN+rVV10 by independent particles, moved to HSE06's gap, without excitons, local fields, phonons or spin–orbit coupling", "program": "dft", "known_error": "In our tests on three crystals of molecules or rare-gas atoms the refractive index was 6 to 9% too high, partly because their relaxed cells are denser than the measured ones."}, "notes": ["The onsets rest on HSE06's gap, which is too narrow in such crystals, and leave out excitons, which lower a real edge and so take back much of that error, or reverse it. In our two tests, that gap lay 0.3 and 0.4 eV above the measured edge of absorption.", "Coordinates of k are in the reciprocal axes of the conventional cell.", "The remaining notes are on the crystal's structure and ground state.", "In a crystal of molecules, the gap in r²SCAN+rVV10 was typically 35 to 45% narrower than by G₀W₀ in our tests."], "values": {"refractive_index_at_long_wavelengths": 1.56, "electronic_permittivity": 2.43, "refractive_index_at_589_nm": 1.57, "refractive_index_at_589_nm_by_polarisation": {"at 22° from c": 1.56, "at 18° from a": 1.57, "along b": 1.58}, "birefringence_at_long_wavelengths": 0.02, "birefringence_at_589_nm": 0.02, "abbe_number": 80, "onset_of_direct_absorption_at_1_per_μm_eV": 7.58, "onset_above_band_gap_eV": 0.41, "onset_of_direct_absorption_at_10_per_μm_eV": 8.45, "direct_absorption_at_589_nm_per_μm": 0, "efficiency_of_an_ideal_solar_cell_0.5_μm_thick_by_direct_absorption_percent": 0.0}, "structure": {"cell": {"a": 4.74, "b": 4.731, "c": 16.775, "beta": 94.01}, "sites": [["C", "2a", 0.0802, 0, 0.1321], ["C", "2a", 0.121, 0.8763, 0.2803], ["C", "2a", 0.1621, 0.7742, 0.4282], ["C", "2a", 0.2443, 0.0499, 0.0589], ["C", "2a", 0.2782, 0.9489, 0.2067], ["C", "2a", 0.322, 0.8247, 0.3541], ["H", "2a", -0.0191, 0.0535, 0.2931], ["H", "2a", -0.0061, 0.3719, 0.1804], ["H", "2a", 0.0575, 0.3158, 0.8775], ["H", "2a", 0.0173, 0.9516, 0.4364], ["H", "2a", 0.0352, 0.5813, 0.4214], ["H", "2a", 0.1002, 0.0776, 0.006], ["H", "2a", 0.2063, 0.1233, 0.706], ["H", "2a", 0.3772, 0.2379, 0.0669], ["H", "2a", 0.3808, 0.8691, 0.0485], ["H", "2a", 0.4173, 0.7707, 0.1942], ["H", "2a", 0.4532, 0.9157, 0.5067], ["H", "2a", 0.3939, 0.7002, 0.8074], ["H", "2a", 0.4076, 0.4524, 0.3061], ["H", "2a", 0.4592, 1.0089, 0.3646], ["O", "2a", 0.0391, 0.1287, 0.7384], ["O", "2a", 0.103, 0.7353, 0.8558], ["O", "2a", 0.3499, 0.7369, 0.4974], ["O", "2a", 0.4398, 0.1954, 0.2252], ["O", "2a", 0.4951, 0.0903, 0.6582]], "relaxed_in": "r²SCAN+rVV10", "starting_structure": "a measured one from the Crystallography Open Database"}, "ground_state": {"method": "r²SCAN+rVV10", "program": "dft", "energy_above_hull_meV_per_atom": 156, "magnetic_order": "none"}, "notes_on_the_results": {"notes": ["Every transition is moved up by 1.26 eV, which makes the least direct gap 7.24 eV, as in HSE06. The band gap in HSE06 is 7.17 eV, and without phonons nothing is absorbed between the two.", "The transition across r²SCAN+rVV10's least direct gap, at a point near k = (0.13, 0, −0.27), is forbidden or nearly so: its Kane energy 2|p|²/m is under 0.01 eV. The first transition at that point whose mean Kane energy is 1 eV or more lies 2.11 eV higher.", "Direct absorption that is under 1 per μm, but can still matter in a thick piece, begins at the least direct gap of 7.24 eV.", "Some polarisation reaches 1 per μm at 7.53 eV, and at 7.80 eV all of them do, a spread of 0.27 eV. The first polarisation lies at 28° from c and the last at 43° from c, 71° apart.", "Up to 14 eV, the mean ε₂, smoothed by 0.1 eV, has a peak of 2.9 at 12.6 eV.", "The remaining notes are on the crystal's structure and ground state.", "Its volume ends 6% smaller than in the measured structure from which it began. The calculation leaves out thermal and zero-point expansion.", "Another structure of this formula, a measured one (COD 2014866) in space group C2, made of separate C₆H₁₂O₄ and H₂O groups, lies 33 meV per atom below the crystal."]}, "run_times": {"this_property": ["HSE06 single point with band energies (50 atoms, 18 k-points, bands at 8 k-points): 24 s on 16 vCPUs (AMD EPYC).", "r²SCAN+rVV10 single point with independent-particle optics (50 atoms, 50 k-points, 177 bands, k·p interpolation between the k-points): 29 s on 16 vCPUs (AMD EPYC).", "r²SCAN+rVV10 single point with independent-particle optics (50 atoms, 50 k-points, 1 k-point for the optics, 79 empty bands): 33 s on 16 vCPUs (Intel Xeon).", "Together these used 23 vCPU-minutes."]}}